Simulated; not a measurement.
{"formula": "K2CdUTe4", "space_group": "P2/m", "property": "magnetic ground state among collinear orders", "method": {"name": "r²SCAN+rVV10", "program": "dft", "known_error": "On compounds of Ce, Yb and the actinides in our tests, it told rightly whether a magnet has a net moment or is an antiferromagnet in 29 of 41, and gave moments to 30 of 43 that have no magnetic order. Its competing phases and elements may have used any of our builds. Put on one zero, their energies agreed within 0.13 meV per atom in nine of ten, but about one magnetic run in fifty ended in another state."}, "notes": ["The moments are spins alone, and a site's is that within a sphere whose radius is about 0.4 of its atom's shortest bond.", "A label such as Te1 counts that element's sites, in the structure's order.", "The values with spin–orbit coupling rest on a further run, with no atom moved and the spins started along c. All the others leave it out. A small change in an actinide's spin doesn't show that the coupling matters little.", "The polarisation is averaged over about 0.1 eV.", "A partly filled 5f shell has several states in r²SCAN, and a calculation can end in one that is up to 0.1 eV per atom above the lowest, with another gap and another ranking of the magnetic orders. In our tests, r²SCAN's volumes for metals with moments on uranium ran from 4% too small to 7% too large.", "The moments on uranium are the spins alone, without the orbital moment, which opposes the spin and is usually as large or larger. The real moments on uranium, and their order, may be quite different, and in many such metals they vanish.", "r²SCAN+rVV10 can give a metal moments that are too large, or that the real one lacks, and can choose the wrong order."], "caution": "Some of these results are doubtful; see the notes after them.", "structure": {"cell": {"a": 7.726, "b": 4.457, "c": 8.552, "beta": 108.78}, "sites": [["K", "1a", 0, 0, 0], ["K", "1e", 0.5, 0.5, 0], ["Cd", "1f", 0, 0.5, 0.5], ["U", "1g", 0.5, 0, 0.5], ["Te", "2m", 0.2311, 0, 0.6998], ["Te", "2n", 0.271, 0.5, 0.2826]], "relaxed_in": "r²SCAN+rVV10", "starting_structure": "a calculated one from the Alexandria database"}, "values": {"magnetic_order": "ferromagnetic", "kind_of_order_is_decided_in_this_method": false, "net_moment_μB_per_formula_unit": 2.0, "magnetisation_T": 0.084, "site_moments_μB": {"U": 2.23, "Te1": -0.07, "Te2": -0.08}, "spin_polarisation_at_fermi_level_percent": 100, "whole_band_gap_of_the_insulating_spin_eV": 1.46, "with_spin_orbit": {"sizes_of_spin_moments_μB": {"U": 2.09}, "net_spin_moment_μB_per_formula_unit": 1.93}, "without_it_on_the_same_k_points": {"sizes_of_spin_moments_μB": {"U": 2.23}, "net_spin_moment_μB_per_formula_unit": 2.0}, "list_of_orders": [{"order": "spins opposed in none of the U–U pairs at 4.46 Å, none at 7.73 Å and all at 8.55 Å", "energy_meV_per_magnetic_atom": -0.3}, {"order": "parallel spins", "energy_meV_per_magnetic_atom": 0}, {"order": "spins opposed in none of the U–U pairs at 4.46 Å, all at 7.73 Å and all at 8.55 Å", "energy_meV_per_magnetic_atom": 0.4}, {"order": "spins opposed in none of the U–U pairs at 4.46 Å, all at 7.73 Å and none at 8.55 Å", "energy_meV_per_magnetic_atom": 1.6}, {"order": "spins opposed in all of the U–U pairs at 4.46 Å, none at 7.73 Å and none at 8.55 Å", "energy_meV_per_magnetic_atom": 6.6}]}, "ground_state": {"method": "r²SCAN+rVV10", "program": "dft", "energy_above_hull_meV_per_atom": 46}, "notes_on_the_results": {"notes": ["By their coarse meshes of k-points, the list's energies can be several meV off.", "The magnetic order is undecided, since the lowest states are too close to rank with confidence. One of them has opposed spins and no net moment, and the values are for another.", "This is the lowest state found from nine collinear starts. The list's distances and energies, per U, are from rougher runs with fewer k-points, on the structure relaxed from parallel spins. The differences below zero are too small for those runs to tell, and the lowest had no final run. The list leaves out further states, from +6.7 up.", "It is a half-metal, with its gap in the minority spin. DFT can miss strong correlation in the 5f bands of uranium, so the real states at the Fermi level may be quite different."]}}